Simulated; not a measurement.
{"material": "amorphous Si₆₀Sr₄₀ oxide", "nominal_atomic_percent": {"O": 61.54, "Si": 23.08, "Sr": 15.38}, "how_its_cells_were_made": "The learned potential PET-MAD-S 1.6 cooled 6 melts of about 100 atoms (starting temperature 3800 to 4400 K) at 83 to 97 K/ps, with its pressure corrected to DFT's, to 45% of their starting temperature, and then to 300 K in a few ps. VASP, in r²SCAN+rVV10 without spin, then relaxed each glass's atoms and volume at 0 K. Springs kept the hot anions from pairing. So fast a quench leaves more disorder than a real glass has, and the composition may really crystallise or unmix.", "cell": "Number 5 of 6. One cell's values scatter about the glass's.", "atoms_in_the_cell": {"O": 62, "Si": 23, "Sr": 16}, "structure": {"method": "A learned potential's quench, last relaxed in r²SCAN+rVV10 by our DFT code.", "cubic_cell_side_angstrom": 11.352, "positions_angstrom": {"O": [[9.48, 3.76, 2.72], [9.0, 9.31, 3.74], [4.63, 10.23, 1.69], [2.68, 1.21, 7.13], [5.73, 3.32, 3.52], [10.02, 1.86, 1.34], [6.76, 8.79, 2.42], [5.76, 3.12, 8.19], [5.92, 9.13, 7.26], [2.21, 2.34, 0.09], [3.95, 8.04, 8.49], [4.8, 6.04, 7.06], [1.73, 1.53, 4.74], [2.54, 4.34, 6.27], [6.5, 2.72, 11.13], [4.4, 7.92, 3.17], [10.7, 1.64, 3.86], [1.08, 7.49, 0.79], [0.58, 3.83, 4.66], [3.23, 3.98, 3.85], [10.27, 10.65, 8.8], [1.79, 6.08, 4.2], [7.92, 10.14, 9.59], [0.7, 10.61, 7.02], [11.11, 6.45, 10.04], [4.98, 10.22, 9.55], [2.72, 10.61, 5.29], [8.16, 1.4, 3.35], [10.09, 8.83, 0.53], [7.46, 4.53, 6.62], [1.01, 0.88, 9.09], [10.3, 7.6, 5.3], [8.05, 4.06, 9.22], [3.84, 1.89, 2.28], [10.95, 1.99, 6.42], [9.34, 8.09, 8.42], [1.77, 8.35, 6.11], [2.51, 5.84, 8.41], [11.1, 3.46, 10.91], [8.06, 2.07, 7.47], [8.72, 1.73, 10.17], [11.21, 8.19, 2.86], [7.02, 8.36, 5.13], [8.41, 9.95, 6.92], [2.08, 3.25, 8.65], [8.16, 6.69, 3.45], [1.72, 5.09, 0.08], [0.55, 3.5, 1.82], [4.82, 7.81, 0.59], [6.64, 10.99, 5.34], [6.28, 7.86, 9.63], [4.43, 4.46, 1.55], [0.22, 4.9, 7.55], [0.1, 10.0, 4.68], [1.31, 9.58, 9.42], [3.7, 1.26, 9.54], [6.81, 6.13, 0.17], [10.62, 5.52, 1.1], [8.75, 3.99, 0.36], [4.6, 5.96, 9.93], [4.39, 1.4, 5.17], [0.95, 10.19, 1.27]], "Si": [[5.64, 6.91, 10.83], [5.13, 8.75, 2.0], [7.96, 3.08, 10.6], [2.03, 4.6, 4.72], [1.74, 4.56, 7.7], [5.32, 8.91, 8.79], [9.47, 2.1, 2.85], [8.95, 9.66, 8.49], [0.14, 8.79, 1.31], [7.74, 8.23, 3.59], [0.3, 2.26, 5.05], [6.97, 9.69, 6.13], [0.42, 6.14, 0.07], [2.44, 1.63, 8.66], [0.56, 10.71, 8.62], [10.26, 3.71, 1.08], [7.31, 3.46, 7.83], [1.21, 3.51, 0.31], [2.99, 0.87, 5.59], [4.32, 3.34, 2.73], [1.34, 9.83, 5.77], [10.49, 8.76, 4.22], [4.05, 6.4, 8.41]], "Sr": [[7.09, 4.74, 2.11], [8.88, 0.77, 5.67], [5.07, 3.71, 5.9], [10.66, 5.78, 3.6], [4.33, 3.46, 10.59], [3.0, 6.32, 2.05], [9.54, 11.16, 11.29], [5.76, 0.67, 3.26], [3.09, 10.54, 10.97], [4.02, 7.94, 5.54], [8.87, 7.11, 10.68], [8.34, 6.68, 6.55], [1.55, 1.08, 2.23], [6.34, 0.83, 9.15], [10.38, 2.83, 8.58], [0.46, 7.48, 8.02]]}}, "density": {"method": "The volume that VASP's r²SCAN+rVV10 gave after the learned potential's quench.", "known_error": "It was 4% from the measured density (root mean square) in 45 oxide glasses and dense films.", "g_per_cm3": 3.45}, "thermal_conductivity": {"method": "Calculated by the harmonic theory of Allen and Feldman, in r²SCAN+rVV10 without spin, by our plane-wave PAW DFT code. That relaxed the cell's atoms again at its volume, to 0.003 eV/Å, and found its force constants by perturbation theory, at 500 eV and Γ. They were interpolated to 4×4×4 wavevectors, with the long-ranged forces of the Born charges. A mode's diffusivity sums its couplings to the others by the heat flux, and we gave that sum's delta function a Gaussian's standard deviation of 1.2 meV, which is four spacings of the lower half of the modes. The modes have Bose–Einstein statistics, and the structure is frozen at every temperature. Anharmonicity, the long free paths of sound waves, any electrons' heat and a film's interfaces are left out.", "known_error": "It usually reads low, and it failed its check on films. For about 55 bulk oxide glasses at room temperature, it gave a median 0.8 of the measured value, and 0.65 to 1.1 for eight in ten. About a quarter of those were measured as diffusivities, which we multiplied by our own heat capacities. For 19 oxide and nitride films the median was 0.8 too, but that range was 0.5 to 1.6, and it predicted the changes between one laboratory's films no better than assuming none. In–Zn and In–Ga–Zn oxides read 0.45 to 0.75, and no oxide of Hf or Zr could be checked. Other temperatures are nearly unchecked, and the cold values can be much lower still, as Si₃N₄'s was at 100 K.", "at_300_k_w_per_m_k": 0.609, "along_x_y_and_z_at_300_k_w_per_m_k": [0.577, 0.594, 0.656], "by_temperature_w_per_m_k": {"100 K": 0.363, "150 K": 0.463, "200 K": 0.528, "250 K": 0.575, "300 K": 0.609, "400 K": 0.656, "500 K": 0.685, "600 K": 0.703}}, "dielectric_response": {"method": "Perturbation theory in r²SCAN+rVV10 by our DFT code, on a shifted 2×2×2 mesh, with the ions' part from the harmonic modes at Γ. One soft mode can dominate that part in a cell.", "known_error": "These weren't themselves checked against measurements. In 356 oxide cells both constants were a median 2% above those of a method in VASP, whose static constant erred by about 25% against measured oxides. That one was 1.6 to 1.8 times too high for five of nine films with much La or Zr, and only 0.4 to 0.6 of the four highest measured constants, those of Nb₂O₅, SrTa₂O₆, LaLuO₃ and a bismuth borate.", "electronic_dielectric_constant": 2.62, "static_dielectric_constant": 8.68, "mean_born_charges_e": {"O": -1.76, "Si": 3.04, "Sr": 2.44}}, "run_times": ["r²SCAN+rVV10 relaxation, perturbation theory with a field and Allen–Feldman sums in our DFT code (101 atoms): 545 s on 16 vCPUs (AMD EPYC)."]}